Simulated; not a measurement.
{"formula": "C18H18N4NiO6", "space_group": "P-1", "property": "refractive index and optical absorption", "method": {"name": "r²SCAN+rVV10 by independent particles, moved to HSE06's gap, without excitons, local fields, phonons or spin–orbit coupling", "program": "dft", "known_error": "We have no test on magnets, and in our tests on 54 other crystals with direct gaps over 1.2 eV, it missed the refractive index measured below the gap by 3% on average."}, "notes": ["In a magnet one shift for all transitions is crude, and those within an ion's own shell, which colour many such crystals, are missing. Local fields would lower the index and the absorption most for light polarised perpendicular to its chains.", "The onsets share the error of HSE06's gap. In our tests on 44 magnetic insulators of 3d metals, HSE06 missed the measured gap, mostly an edge of absorption, by 0.7 eV on average, and was usually too wide.", "Coordinates of k are in the reciprocal axes of the conventional cell.", "The remaining notes are on the crystal's structure and ground state.", "Without a U, the gap in r²SCAN+rVV10 of a compound with moments on an open d shell can be several times too narrow.", "r²SCAN+rVV10 can choose the wrong magnetic order, or give one to a crystal that really has none."], "caution": "The crystal's structure or ground state is in some doubt; see the notes after the results.", "structure": {"cell": {"a": 6.868, "b": 8.457, "c": 8.707, "alpha": 99.91, "beta": 113.73, "gamma": 102.8}, "sites": [["N", "2i", 0.1334, 0.9864, 0.2519], ["N", "2i", 0.2656, 0.0645, 0.5415], ["H", "2i", 0.073, 0.6462, 0.0803], ["H", "2i", 0.1658, 0.4438, 0.2519], ["H", "2i", 0.1799, 0.2352, 0.3903], ["H", "2i", 0.2805, 0.9808, 0.909], ["H", "2i", 0.3188, 0.8468, 0.0108], ["H", "2i", 0.3172, 0.5332, 0.575], ["H", "2i", 0.316, 0.1362, 0.6664], ["H", "2i", 0.3782, 0.8254, 0.7348], ["H", "2i", 0.4148, 0.5433, 0.1349], ["Ni", "1a", 0, 0, 0], ["C", "2i", 0.138, 0.6844, 0.2215], ["C", "2i", 0.1703, 0.8488, 0.3116], ["C", "2i", 0.1902, 0.5725, 0.3191], ["C", "2i", 0.1917, 0.1106, 0.3928], ["C", "2i", 0.2544, 0.8971, 0.4952], ["C", "2i", 0.2755, 0.6231, 0.5022], ["C", "2i", 0.31, 0.7864, 0.5937], ["C", "2i", 0.3517, 0.279, 1.0026], ["C", "2i", 0.445, 0.4649, 0.04], ["O", "2i", 0.2004, 0.8805, 0.9299], ["O", "2i", 0.2338, 0.2324, 0.0764], ["O", "2i", 0.3928, 0.1788, 0.9015]], "relaxed_in": "r²SCAN+rVV10", "starting_structure": "a measured one from the Crystallography Open Database"}, "values": {"refractive_index_at_long_wavelengths": 1.77, "electronic_permittivity": 3.12, "refractive_index_at_589_nm": 1.81, "refractive_index_at_589_nm_by_polarisation": {"nearly perpendicular to the bc plane": 1.61, "at 19° from c": 1.85, "at 9° from b": 1.96}, "birefringence_at_long_wavelengths": 0.314, "birefringence_at_589_nm": 0.347, "abbe_number": 23, "onset_of_direct_absorption_at_1_per_μm_eV": 3.55, "onset_above_band_gap_eV": 0.13, "onset_of_direct_absorption_at_10_per_μm_eV": 5.22, "direct_absorption_at_589_nm_per_μm": 0, "efficiency_of_an_ideal_solar_cell_0.5_μm_thick_by_direct_absorption_percent": 0.9}, "ground_state": {"method": "r²SCAN+rVV10", "program": "dft", "energy_above_hull_meV_per_atom": 156, "magnetic_order": "ferromagnetic", "kind_of_order_is_decided_in_this_method": false}, "notes_on_the_results": {"notes": ["Every transition is moved up by 1.26 eV, which makes the least direct gap 3.54 eV, as in HSE06. The band gap in HSE06 is 3.42 eV, and without a phonon or the flip of a spin nothing is absorbed between the two.", "The transition across r²SCAN+rVV10's least direct gap, at the zone-boundary point k = (0.5, −0.5, 0), is forbidden or nearly so: its Kane energy 2|p|²/m is under 0.01 eV. The first transition at that point whose mean Kane energy is 1 eV or more lies 1.82 eV higher.", "Some polarisation reaches 1 per μm at 3.54 eV, and at 4.09 eV all of them do, a spread of 0.55 eV. The first polarisation lies at 52° from b and the last at 39° from b, 90° apart.", "Up to 11 eV, the mean ε₂, smoothed, has 5 peaks, of which the lowest in energy and the most prominent are 0.49 at 4.1 eV, 7.8 at 5.8 eV, 3.7 at 6.8 eV and 1.7 at 9.5 eV.", "The remaining notes are on the crystal's structure and ground state.", "The magnetic order is undecided, since the lowest states are too close to rank with confidence.", "The gap depends on the order: in r²SCAN+rVV10 and on the same k-points, another state, with opposed spins and no net moment, has a gap that is 0.09 eV wider."]}, "run_times": {"this_property": ["HSE06 single point with band energies (47 atoms, 3×3×3 k-mesh, bands at 8 k-points, spin-polarised): 62 s on 32 vCPUs (AMD EPYC).", "r²SCAN+rVV10 single point with independent-particle optics, 2 runs (47 atoms, 96 k-points, spin-polarised): 2.2 min (1 k-point for the optics, 65 empty bands) and 25 min (114 empty bands) on 16 vCPUs (AMD EPYC).", "Together these used 7.8 vCPU-hours."]}}